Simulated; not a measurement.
{"formula": "Mg3In2Se6", "space_group": "R3", "property": "piezoelectric response", "method": {"name": "r²SCAN+rVV10, from the Berry phases and stresses of strained cells, the Born charges and the vibrations at Γ, at 0 K, with the response to a field in r²SCAN", "program": "dft", "known_error": "In our tests of r²SCAN on three crystals like wurtzite, d₃₃ was 2 to 20% from the measured one, and a soft crystal's coefficients, or those whose electrons' and atoms' parts largely cancel, can be much further off."}, "notes": ["The coefficients are the independent ones of one domain, in Voigt's notation, with x along a and y in the plane of a and b. e is for a held strain, and d for a free crystal. Both change sign in the inverted crystal.", "The remaining notes are on the crystal's structure and ground state.", "The gap in r²SCAN+rVV10 is typically 20 to 30% too narrow, by our tests."], "structure": {"cell": {"a": 7.226, "c": 20.198}, "sites": [["Mg", "9b", 0.0021, 0.3171, 0], ["In", "3a", 0, 0, 0.1636], ["In", "3a", 0, 0, 0.4993], ["Se", "3a", 0, 0, 0.2941], ["Se", "3a", 0, 0, 0.6287], ["Se", "3a", 0, 0, 0.9525], ["Se", "9b", 0.0223, 0.3542, 0.4614]], "relaxed_in": "r²SCAN+rVV10", "starting_structure": "a calculated one, made by putting other elements into a structure from the Materials Project or the Crystallography Open Database and relaxing it with the learned potential PET-OMat"}, "values": {"largest_longitudinal_e_C_per_m2": 0.36, "largest_longitudinal_d_pC_per_N": 8.6, "largest_shear_d_pC_per_N": 13.3, "size_of_hydrostatic_d_pC_per_N": 1.7, "largest_longitudinal_g_mV_m_per_N": 95.4, "largest_thickness_coupling_k2_percent": 2.3, "largest_shear_thickness_coupling_k2_percent": 4.2, "largest_clamped_film_e31f_C_per_m2": 0.35, "largest_harvesting_figure_GPa": 1.4, "e_C_per_m2": {"e11": -0.01, "e14": 0.02, "e15": -0.15, "e22": 0.0, "e31": -0.23, "e33": 0.36}, "d_pC_per_N": {"d11": -0.5, "d14": 1.4, "d15": -10.6, "d22": 0.1, "d31": -5.2, "d33": 8.6}, "elastic_constants_GPa": {"C11": 53.5, "C12": 26.6, "C13": 21.3, "C33": 67.8, "C44": 14.5, "C14": -0.1, "C15": -0.1}}, "ground_state": {"method": "r²SCAN+rVV10", "program": "dft", "energy_above_hull_meV_per_atom": 39, "magnetic_order": "none"}, "notes_on_the_results": {"notes": ["The longitudinal e is largest in size along c, at +0.36 C/m². Of that, −0.50 comes from the electrons with the atoms held, and +0.86 from the atoms' shifts.", "A plate's most nearly longitudinal thickness vibration has a coupling k² of up to 2.3%, with the plate's normal along c. Along it, the static permittivity with the cell held is 9.6, and the stiffness against stretching is 68 GPa. A shear thickness vibration's k² is up to 4.2%, with the normal along (x, y, z) = (0.56, 0.00, 0.83). Its motion is along (x, y, z) = (0.90, −0.01, −0.44), with an e of 0.25 C/m² in size and a stiffness at zero field of 18.2 GPa. The static permittivity along that normal is 9.1.", "In a film that its substrate holds in the plane, the transverse coefficient e₃₁,f, which is the charge on its faces for a stretch in the plane, is up to 0.35 C/m² in size, with the film's normal along c. With that normal, e₃₁,f is −0.35 C/m² for any stretch in the plane. Of the −0.35, +0.40 comes from the electrons with the atoms held, and −0.75 from the atoms' shifts. The harvesting figure e₃₁,f²/ε is up to 1.4 GPa, with the normal along c, where the film's relative permittivity is 9.8.", "In size, the largest longitudinal d is 8.6 pC/N, along c. The largest voltage coefficient g of a plate with electrodes on its faces, which is d over the free crystal's permittivity, both along its normal, is 95.4 mV m/N, along c. The largest shear coefficient of any cut is 13.3 pC/N in size, with the field along (x, y, z) = (0.52, 0.00, 0.86), and the shear in a plane that contains the field. The hydrostatic coefficient, which is the polarisation that an equal pressure on all sides gives, is 1.7 pC/N in size. For a field along the polar axis, in whichever sense gives the larger result, the least of the three principal strain coefficients is −5.2 pC/N."]}, "run_times": {"this_property": ["r²SCAN+rVV10 finite-difference Γ-point phonons with their ground state (11 atoms, 4×4×4 k-mesh): 2.5 min on 16 vCPUs (AMD EPYC).", "r²SCAN DFPT permittivity and Born charges with their ground state (11 atoms, 4×4×4 k-mesh, further k-points of its own for the field's response): 4.0 min on 4 vCPUs (AMD EPYC).", "r²SCAN+rVV10 single point with Berry-phase polarisation, 5 runs (11 atoms, 5×5×5 k-mesh): 2.4 to 3.8 min each on 4 vCPUs, summing to 16 min.", "Together these used 2.0 vCPU-hours."]}}